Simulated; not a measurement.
{"series": "A free film of monoclinic (P2₁/c) HfO2 with (-111) faces, 2 layers of cations thick, bare", "what_changes": "the strain", "about": "These values are gathered from the members' own records, and the series may have further members that aren't given here. A pair of members is compared in the methods that have both. The methods disagree on it if two put it in opposite orders, each by more than any stated margin, and it's otherwise too close to tell if one is within that margin. Signs are counted likewise. A percentage is null where the mean size is within the margin. Agreement between methods doesn't show that they're right.", "quantities": [{"quantity": "the mean surface energy of its two faces, in J/m²", "methods_and_checks": ["Single points, in VASP unless another code is named, on r²SCAN+rVV10 structures that the learned potential PET-MAD searched, at 0 K with static nuclei. One-shot HSE06 is HSE06's energy and levels on r²SCAN+rVV10's orbitals, without self-consistency. r²SCAN+rVV10's bare surface energies, as means over Wulff shapes, against 17 measured on oxides, nearly all by calorimetry on powders: 28% off on average (our mark is 25%), and 7 are too large in size; the changes between them are 79% off (mark 50%), and 37 of 49 go the right way. This missed our marks. The measurements disagree too: monoclinic ZrO2 has 3.45 J/m² by its heat of solution (Radha et al., 2009), and 1.93 by that of adsorbing water (Drazin and Castro, 2015). r²SCAN+rVV10's shifts of the outer atoms, against 18 from diffraction on TiO2, Al2O3, MgO and ZnO: 64% off on average (our mark is 40%), and 12 are too large in size; 16 of 18 have the right sign. This missed our marks. A search with twice the effort, from another seed, found a lower form, by over 0.02 J/m², in 0 of 40 bare films that keep their phase. The largest gain was 0.00 J/m², or 0% of their mean surface energy. The records give the forms so found, but a film with no such start may have missed as much."], "members": [{"member": "at its crystal's own lattice", "r²SCAN+rVV10": 1.458, "r²SCAN": 1.229, "PBEsol": 1.148, "LDA": 1.365, "one-shot HSE06": 1.098, "HSE06": 1.094, "PBEsol in Quantum ESPRESSO": 1.16}, {"member": "with its lattice free", "r²SCAN+rVV10": 1.374, "r²SCAN": 1.165, "PBEsol": 1.078, "LDA": 1.251, "one-shot HSE06": 1.027, "HSE06": 1.024}], "agreement": {"margin": 0.02, "all methods": {"on_each_member's_sign": {"agree": 2, "disagree": 0}, "on_each_pair's_order": {"agree": 1, "disagree": 0}}, "r²SCAN against r²SCAN+rVV10": {"on_each_member's_sign": {"agree": 2, "disagree": 0}, "on_each_pair's_order": {"agree": 1, "disagree": 0}, "mean_difference": -0.219, "mean_absolute_difference_as_percent_of_the_mean_size": 15.5, "mean_absolute_difference_in_changes_between_members_as_percent_of_their_mean_size": 23.8}, "PBEsol against r²SCAN+rVV10": {"on_each_member's_sign": {"agree": 2, "disagree": 0}, "on_each_pair's_order": {"agree": 1, "disagree": 0}, "mean_difference": -0.303, "mean_absolute_difference_as_percent_of_the_mean_size": 21.4, "mean_absolute_difference_in_changes_between_members_as_percent_of_their_mean_size": 16.7}, "LDA against r²SCAN+rVV10": {"on_each_member's_sign": {"agree": 2, "disagree": 0}, "on_each_pair's_order": {"agree": 1, "disagree": 0}, "mean_difference": -0.108, "mean_absolute_difference_as_percent_of_the_mean_size": 7.6, "mean_absolute_difference_in_changes_between_members_as_percent_of_their_mean_size": 35.7}, "one-shot HSE06 against r²SCAN+rVV10": {"on_each_member's_sign": {"agree": 2, "disagree": 0}, "on_each_pair's_order": {"agree": 1, "disagree": 0}, "mean_difference": -0.354, "mean_absolute_difference_as_percent_of_the_mean_size": 25.0, "mean_absolute_difference_in_changes_between_members_as_percent_of_their_mean_size": 15.5}, "HSE06 against r²SCAN+rVV10": {"on_each_member's_sign": {"agree": 2, "disagree": 0}, "on_each_pair's_order": {"agree": 1, "disagree": 0}, "mean_difference": -0.357, "mean_absolute_difference_as_percent_of_the_mean_size": 25.2, "mean_absolute_difference_in_changes_between_members_as_percent_of_their_mean_size": 16.7}}}, {"quantity": "the film's energy over the compound's usual crystal, in meV per cation", "methods_and_checks": ["Single points, in VASP unless another code is named, on r²SCAN+rVV10 structures that the learned potential PET-MAD searched, at 0 K with static nuclei. One-shot HSE06 is HSE06's energy and levels on r²SCAN+rVV10's orbitals, without self-consistency. r²SCAN+rVV10's bare surface energies, as means over Wulff shapes, against 17 measured on oxides, nearly all by calorimetry on powders: 28% off on average (our mark is 25%), and 7 are too large in size; the changes between them are 79% off (mark 50%), and 37 of 49 go the right way. This missed our marks. The measurements disagree too: monoclinic ZrO2 has 3.45 J/m² by its heat of solution (Radha et al., 2009), and 1.93 by that of adsorbing water (Drazin and Castro, 2015). r²SCAN+rVV10's shifts of the outer atoms, against 18 from diffraction on TiO2, Al2O3, MgO and ZnO: 64% off on average (our mark is 40%), and 12 are too large in size; 16 of 18 have the right sign. This missed our marks. A search with twice the effort, from another seed, found a lower form, by over 0.02 J/m², in 0 of 40 bare films that keep their phase. The largest gain was 0.00 J/m², or 0% of their mean surface energy. The records give the forms so found, but a film with no such start may have missed as much."], "members": [{"member": "at its crystal's own lattice", "r²SCAN+rVV10": 990.7, "r²SCAN": 835.6, "PBEsol": 780.1, "LDA": 927.7, "one-shot HSE06": 746.4, "HSE06": 743.8}, {"member": "with its lattice free", "r²SCAN+rVV10": 933.8, "r²SCAN": 791.7, "PBEsol": 732.7, "LDA": 850.5, "one-shot HSE06": 698.3, "HSE06": 696.2}], "agreement": {"margin": 7.0, "all methods": {"on_each_member's_sign": {"agree": 2, "disagree": 0}, "on_each_pair's_order": {"agree": 1, "disagree": 0}}, "r²SCAN against r²SCAN+rVV10": {"on_each_member's_sign": {"agree": 2, "disagree": 0}, "on_each_pair's_order": {"agree": 1, "disagree": 0}, "mean_difference": -149.0, "mean_absolute_difference_as_percent_of_the_mean_size": 15.4, "mean_absolute_difference_in_changes_between_members_as_percent_of_their_mean_size": 22.8}, "PBEsol against r²SCAN+rVV10": {"on_each_member's_sign": {"agree": 2, "disagree": 0}, "on_each_pair's_order": {"agree": 1, "disagree": 0}, "mean_difference": -206.0, "mean_absolute_difference_as_percent_of_the_mean_size": 21.4, "mean_absolute_difference_in_changes_between_members_as_percent_of_their_mean_size": 16.7}, "LDA against r²SCAN+rVV10": {"on_each_member's_sign": {"agree": 2, "disagree": 0}, "on_each_pair's_order": {"agree": 1, "disagree": 0}, "mean_difference": -73.1, "mean_absolute_difference_as_percent_of_the_mean_size": 7.6, "mean_absolute_difference_in_changes_between_members_as_percent_of_their_mean_size": 35.7}, "one-shot HSE06 against r²SCAN+rVV10": {"on_each_member's_sign": {"agree": 2, "disagree": 0}, "on_each_pair's_order": {"agree": 1, "disagree": 0}, "mean_difference": -240.0, "mean_absolute_difference_as_percent_of_the_mean_size": 24.9, "mean_absolute_difference_in_changes_between_members_as_percent_of_their_mean_size": 15.5}, "HSE06 against r²SCAN+rVV10": {"on_each_member's_sign": {"agree": 2, "disagree": 0}, "on_each_pair's_order": {"agree": 1, "disagree": 0}, "mean_difference": -242.0, "mean_absolute_difference_as_percent_of_the_mean_size": 25.2, "mean_absolute_difference_in_changes_between_members_as_percent_of_their_mean_size": 16.3}}}, {"quantity": "the film's gap, in eV", "methods_and_checks": ["Single points, in VASP unless another code is named, on r²SCAN+rVV10 structures that the learned potential PET-MAD searched, at 0 K with static nuclei. One-shot HSE06 is HSE06's energy and levels on r²SCAN+rVV10's orbitals, without self-consistency. The crystals' ionisation energies in HSE06, one-shot or self-consistent, against 9 from photoemission on oxides and GaN: 7% off on average (our mark is 10%), and 3 are too large in size; the changes between them are 71% off (mark 50%), and 24 of 27 go the right way. This missed our marks. A search with twice the effort, from another seed, found a lower form, by over 0.02 J/m², in 0 of 40 bare films that keep their phase. The largest gain was 0.00 J/m², or 0% of their mean surface energy. The records give the forms so found, but a film with no such start may have missed as much. One-shot gaps are wider than self-consistent ones by 10% in TiO2, 32% in CeO2, and within 5% of them in our other compounds that had both."], "members": [{"member": "at its crystal's own lattice", "r²SCAN+rVV10": 4.41, "one-shot HSE06": 5.52, "HSE06": 5.4}, {"member": "with its lattice free", "r²SCAN+rVV10": 4.82, "one-shot HSE06": 5.99, "HSE06": 5.86}], "agreement": {"margin": 0.05, "all methods": {"on_each_member's_sign": {"agree": 2, "disagree": 0}, "on_each_pair's_order": {"agree": 1, "disagree": 0}}, "one-shot HSE06 against r²SCAN+rVV10": {"on_each_member's_sign": {"agree": 2, "disagree": 0}, "on_each_pair's_order": {"agree": 1, "disagree": 0}, "mean_difference": 1.14, "mean_absolute_difference_as_percent_of_the_mean_size": 24.7, "mean_absolute_difference_in_changes_between_members_as_percent_of_their_mean_size": 14.6}, "HSE06 against r²SCAN+rVV10": {"on_each_member's_sign": {"agree": 2, "disagree": 0}, "on_each_pair's_order": {"agree": 1, "disagree": 0}, "mean_difference": 1.02, "mean_absolute_difference_as_percent_of_the_mean_size": 22.0, "mean_absolute_difference_in_changes_between_members_as_percent_of_their_mean_size": 12.2}}}, {"quantity": "the crystal's ionisation energy through the film's faces, as their mean, in eV", "methods_and_checks": ["Single points, in VASP unless another code is named, on r²SCAN+rVV10 structures that the learned potential PET-MAD searched, at 0 K with static nuclei. One-shot HSE06 is HSE06's energy and levels on r²SCAN+rVV10's orbitals, without self-consistency. The crystals' ionisation energies in HSE06, one-shot or self-consistent, against 9 from photoemission on oxides and GaN: 7% off on average (our mark is 10%), and 3 are too large in size; the changes between them are 71% off (mark 50%), and 24 of 27 go the right way. This missed our marks. A search with twice the effort, from another seed, found a lower form, by over 0.02 J/m², in 0 of 40 bare films that keep their phase. The largest gain was 0.00 J/m², or 0% of their mean surface energy. The records give the forms so found, but a film with no such start may have missed as much. One-shot gaps are wider than self-consistent ones by 10% in TiO2, 32% in CeO2, and within 5% of them in our other compounds that had both."], "members": [{"member": "at its crystal's own lattice", "r²SCAN+rVV10": 7.09, "one-shot HSE06": 7.83, "HSE06": 7.79}, {"member": "with its lattice free", "r²SCAN+rVV10": 7.24, "one-shot HSE06": 7.97, "HSE06": 7.94}], "agreement": {"margin": 0.05, "all methods": {"on_each_member's_sign": {"agree": 2, "disagree": 0}, "on_each_pair's_order": {"agree": 1, "disagree": 0}}, "one-shot HSE06 against r²SCAN+rVV10": {"on_each_member's_sign": {"agree": 2, "disagree": 0}, "on_each_pair's_order": {"agree": 1, "disagree": 0}, "mean_difference": 0.735, "mean_absolute_difference_as_percent_of_the_mean_size": 10.3, "mean_absolute_difference_in_changes_between_members_as_percent_of_their_mean_size": 6.7}, "HSE06 against r²SCAN+rVV10": {"on_each_member's_sign": {"agree": 2, "disagree": 0}, "on_each_pair's_order": {"agree": 1, "disagree": 0}, "mean_difference": 0.7, "mean_absolute_difference_as_percent_of_the_mean_size": 9.8, "mean_absolute_difference_in_changes_between_members_as_percent_of_their_mean_size": 0.0}}}]}